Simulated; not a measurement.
{"series": "The (10-11)[1-210] symmetric tilt boundary in hcp crystals", "what_changes": "the crystal", "about": "These values are gathered from the members' own records, and the series may have further members that aren't given here. A pair of members is compared in the methods that have both. The methods disagree on it if two put it in opposite orders, each by more than any stated margin, and it's otherwise too close to tell if one is within that margin. Signs are counted likewise. A percentage is null where the mean size is within the margin. Agreement between methods doesn't show that they're right.", "quantities": [{"quantity": "the boundary's energy, in J/m²", "methods_and_checks": [{"for": ["Co"], "about": "DFT at 0 K in the DFT code, on the lowest form that a search with potentials found, but for any that was set aside. The parted faces keep the boundary's repeat, with no larger reconstruction, and may keep part of the boundary. This sort missed its lab check, of clean boundaries in metals. The median of three of our higher-energy boundaries stood for a polycrystal. The energies were measured hot, and ours are at 0 K. Works of separation are unchecked."}, {"for": ["Hf", "Os", "Re", "Ru", "Ti", "Zr"], "about": "DFT at 0 K in the DFT code, on the lowest form that a search with potentials found, but for any that was set aside. r²SCAN relaxed it, and PBEsol and RPBE are single points, scaled to their own bulk volumes. The parted faces keep the boundary's repeat, with no larger reconstruction, and may keep part of the boundary. This sort missed its lab check, of clean boundaries in metals. The median of three of our higher-energy boundaries stood for a polycrystal. The energies were measured hot, and ours are at 0 K. Works of separation are unchecked."}], "members": [{"member": "Co"}, {"member": "Hf", "r²SCAN": 0.175, "PBEsol": 0.165, "RPBE": 0.169}, {"member": "Os", "r²SCAN": 0.77, "PBEsol": 0.789, "RPBE": 0.704}, {"member": "Re", "r²SCAN": 0.353, "PBEsol": 0.393, "RPBE": 0.348}, {"member": "Ru", "r²SCAN": 0.59, "PBEsol": 0.62, "RPBE": 0.534}, {"member": "Ti", "note": "In our r²SCAN single points the ω phase lies about 15 meV an atom below hcp, so an ω-like core would be favoured.", "r²SCAN": 0.133, "PBEsol": 0.124, "RPBE": 0.132}, {"member": "Zr", "note": "In our r²SCAN single points the ω phase lies about 15 meV an atom below hcp, so an ω-like core would be favoured.", "r²SCAN": 0.104, "PBEsol": 0.091, "RPBE": 0.106}]}, {"quantity": "the work of separation, in J/m²", "methods_and_checks": [{"for": ["Co"], "about": "DFT at 0 K in the DFT code, on the lowest form that a search with potentials found, but for any that was set aside. The parted faces keep the boundary's repeat, with no larger reconstruction, and may keep part of the boundary. This sort missed its lab check, of clean boundaries in metals. The median of three of our higher-energy boundaries stood for a polycrystal. The energies were measured hot, and ours are at 0 K. Works of separation are unchecked."}, {"for": ["Hf", "Os", "Re", "Ru", "Ti", "Zr"], "about": "DFT at 0 K in the DFT code, on the lowest form that a search with potentials found, but for any that was set aside. r²SCAN relaxed it, and PBEsol and RPBE are single points, scaled to their own bulk volumes. The parted faces keep the boundary's repeat, with no larger reconstruction, and may keep part of the boundary. This sort missed its lab check, of clean boundaries in metals. The median of three of our higher-energy boundaries stood for a polycrystal. The energies were measured hot, and ours are at 0 K. Works of separation are unchecked."}], "members": [{"member": "Co"}, {"member": "Hf", "r²SCAN": 3.73, "PBEsol": 3.72, "RPBE": 3.15}, {"member": "Os", "r²SCAN": 6.7, "PBEsol": 7.01, "RPBE": 5.8}, {"member": "Re", "r²SCAN": 6.8, "PBEsol": 7.05, "RPBE": 5.96}, {"member": "Ru", "r²SCAN": 5.73, "PBEsol": 6.1, "RPBE": 4.85}, {"member": "Ti", "note": "In our r²SCAN single points the ω phase lies about 15 meV an atom below hcp, so an ω-like core would be favoured.", "r²SCAN": 3.79, "PBEsol": 4.12, "RPBE": 3.41}, {"member": "Zr", "note": "In our r²SCAN single points the ω phase lies about 15 meV an atom below hcp, so an ω-like core would be favoured.", "r²SCAN": 3.3, "PBEsol": 3.4, "RPBE": 2.84}]}, {"quantity": "the excess volume, in Å³/Å²", "methods_and_checks": [{"for": ["Co"], "about": "DFT at 0 K in the DFT code, on the lowest form that a search with potentials found, but for any that was set aside. The parted faces keep the boundary's repeat, with no larger reconstruction, and may keep part of the boundary. This sort missed its lab check, of clean boundaries in metals. The median of three of our higher-energy boundaries stood for a polycrystal. The energies were measured hot, and ours are at 0 K. Works of separation are unchecked."}, {"for": ["Hf", "Os", "Re", "Ru", "Ti", "Zr"], "about": "DFT at 0 K in the DFT code, on the lowest form that a search with potentials found, but for any that was set aside. r²SCAN relaxed it, and PBEsol and RPBE are single points, scaled to their own bulk volumes. The parted faces keep the boundary's repeat, with no larger reconstruction, and may keep part of the boundary. This sort missed its lab check, of clean boundaries in metals. The median of three of our higher-energy boundaries stood for a polycrystal. The energies were measured hot, and ours are at 0 K. Works of separation are unchecked."}], "members": [{"member": "Co"}, {"member": "Hf", "r²SCAN": 0.09}, {"member": "Os", "r²SCAN": 0.06}, {"member": "Re", "r²SCAN": 0.03}, {"member": "Ru", "r²SCAN": 0.06}, {"member": "Ti", "note": "In our r²SCAN single points the ω phase lies about 15 meV an atom below hcp, so an ω-like core would be favoured.", "r²SCAN": 0.09}, {"member": "Zr", "note": "In our r²SCAN single points the ω phase lies about 15 meV an atom below hcp, so an ω-like core would be favoured.", "r²SCAN": 0.06}]}]}